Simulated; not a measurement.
{"title": "F₂ breaking the Si–Ge dimer bond of (*GeF)(*Si)₂SiF, on Si₀.₅Ge₀.₅(100)-(2×1), with one F on each dimer atom, at site 6", "sort": "cleavage of a dimer bond", "process": "chemical etching, by neutral molecules or atoms in a vacuum, with no ions, light or solvent", "equation": "(*GeF)(*Si)₂SiF + F₂(g) → (*Si)₂SiF₂ + *GeF₂", "notation": "A star marks an atom that is bound to the rest of the solid, a dot a dangling bond, and (g) one molecule or atom in the gas.", "surface": "Si₀.₅Ge₀.₅(100)-(2×1), with one F on each dimer atom. It was made from the H-ended face, with F in place of each H.", "molecules": ["F₂, fluorine"], "series": [{"series": "A molecule breaks one of a surface atom's bonds (the proton's relay: none; the surface: Si₀.₅Ge₀.₅(100)-(2×1), with one F on each dimer atom; the site: 6; the bond: to *GeF (a dimer bond); the atom's end groups: F; the atom's bonds to the solid: 3)", "what_changes": "the etchant", "here": "F₂"}, {"series": "A molecule breaks one of a surface atom's bonds (the etchant: F₂; the proton's relay: none; the surface: Si₀.₅Ge₀.₅(100)-(2×1), with one F on each dimer atom; the site: 6; the atom's end groups: F; the atom's bonds to the solid: 3; the kind of bond: one to the solid)", "what_changes": "the bond", "here": "to *GeF (a dimer bond)"}, {"series": "A molecule breaks one of a surface atom's bonds (the etchant: F₂; the proton's relay: none; the atom's end groups: F; the atom's bonds to the solid: 3; the kind of bond: one to the solid)", "what_changes": "the surface and its site, and where an atom has unlike bonds the one that breaks", "here": "Si₀.₅Ge₀.₅(100)-(2×1), with one F on each dimer atom; site 6; (*GeF)(*Si)₂SiF; bond to *GeF (a dimer bond)"}, {"series": "A molecule breaks one of a surface atom's bonds (the etchant: F₂; the proton's relay: none; the surface: Si₀.₅Ge₀.₅(100)-(2×1), with one F on each dimer atom; the site: 6; the atom's end groups at first: F; the kind of bond: one to the solid; the earlier steps' gas: F₂)", "what_changes": "the number of earlier steps on that atom, and where an atom has unlike bonds the one that breaks", "here": "0, (*GeF)(*Si)₂SiF, bond to *GeF (a dimer bond)"}, {"series": "A molecule breaks one of a surface atom's bonds (the etchant: X₂; the proton's relay: none; the surface: Si₀.₅Ge₀.₅(100)-(2×1), with one X on each dimer atom; the site: atom 55, (*GeX)(*Si)₂SiX; the bond: to *GeX (a dimer bond); the atom's end groups: X; the atom's bonds to the solid: 3)", "what_changes": "the halogen X", "here": "F"}], "method": {"slab": "The slab was cut from the bulk crystal, with 7 atomic layers and an H-capped back. The lowest 2 layers and their H are held. For this record DFT relaxed all but the 32 held atoms of the slab's 80 (Ge₂₈Si₂₈H₁₆F₈), in a periodic cell of 11.07 by 11.07 Å at 90° (1.22 nm²) that is 22.5 Å high. The cell's sides and the held atoms' places were set beforehand, with our DFT code, another plane-wave PAW code.", "dft": "Plane-wave PAW DFT in VASP 6.6.1, with a cutoff of 500 eV, a 2×2 mesh of k-points shifted from Γ by 0.5 and 0.5 of a step, Gaussian smearing of 0.01 eV and a dipole correction. Each gas is one molecule in a box, at the same cutoff. The PAW datasets are VASP's F_GW_new, Ge_GW, Ge_d, H_GW and Si, whose projectors are applied in real space on slabs. Of an element's two, the one with the d shell as valence is for its atoms in the bonds that the search named, those that leave, those bound to N, O or F before the step, and a gas's. Structures were converged on r²SCAN+rVV10's own forces, to 0.03 eV/Å unless a doubt says otherwise, by our optimiser, in which a learned potential only chooses the next point. Each energy is then a single point from a fresh start, with its total moment held at a whole number. Where a closed shell on a slab had orbitals that polarise easily, or a narrow gap, a start with opposed moments was tried too, and a triplet if that won, if the gap was narrow or, in r²SCAN+rVV10, if one atom had filled and empty levels close together. A molecule with a small gap was tried at other total moments. Other methods began from r²SCAN+rVV10's moments, and on a slab kept an open shell's total. The lowest state is given, and that search can miss a lower one. The values in HSE06-D3(BJ), rev-vdW-DF2 and RPBE are such single points on r²SCAN+rVV10's structures, and not those methods' own minima or saddles. RPBE has no dispersion term, so can put a state that dispersion binds, as it does a large adsorbed molecule, far too high. Short launches in RPBE start each run, seed its spins, and print the charges of r²SCAN+rVV10's orbitals, which they then hold still. Their energies and forces, of which VASP can warn, aren't used. HSE06's exact exchange is on VASP's coarser grid (PRECFOCK = Fast), which by an estimate puts about 1% of such cases off by 0.02 to 0.05 eV, or over 10% of a small value.", "search": "Paths were searched with the potential PET-MAD (PET-MAD-S 1.6, learned from r²SCAN without spin), with D3(BJ) added. From 1 choice of reacting atoms it relaxed 80 poses with the bonds half made, tried to climb from 16 of them to saddles, and drove the bonds from 26 other starts, and found 0 paths. A path, or another reaction altogether, may exist. Beside those counts, a second search from 32 new starts, with another learned potential, offered DFT no further path. Paths that begin after some other reaction were refused. That was so for 9 of the first search's tries, so another reaction may come first. Products with no other broken bond were also sought from every side of the bond. In a further try DFT led the etchant to the bond along 1 open line, which PET-MAD had helped to choose. On a line, one of the etchant's atoms was held near points 0.2 Å apart while the rest relaxed roughly, and was then let go. Saddles were sought freely from the humps of any line that ended as asked. Of 1 start, 1 gave the step's new bonds with no other change, and none took the etchant to another atom or bond. On 1 line of the former, the saddle that was found led elsewhere. That gave no whole path that could be used.", "zero_point_terms": "They are harmonic, from the vibrations of 10 atoms at and around the reacting bonds, with all the others held. DFT's are from central differences of 0.03 Å, which soften the turning of an X–H, so that a free H₂'s or HF's reads up to about 200i cm⁻¹. "}, "known_errors": ["Where 17 saddles from the same search were set against experiments, mostly for small molecules on silicon and metals, r²SCAN+rVV10's energy from the gas was off by 0.38 eV on average (70% of their mean size), and too low in 16. Against seven measured activation energies of eliminations from silanes, halodisilanes and germanes in the gas, r²SCAN+rVV10 with zero-point terms was off by 0.18 eV on average (8%), and missed our mark on the changes between like reactions (0.28 eV off, or about 100% of their mean size). On those molecules ωB97M-V (7%) and CCSD(T) (5%) met our marks. The highest step of one atom's removal didn't predict the measured activation energies of eight whole etches of Si and SiO₂, and missed our mark. Three of those, all by halogens or their atoms, had a stage for which no path to a stable product was found, and the other five were off by 0.8 eV on average (about 80%). These checks, and any counts of repeated searches, are from calculations in our DFT code, another code. The quickest 26 of 28 steps that were searched afresh in both codes had the same sort of outcome, though in one a search found only a part of the path. Their r²SCAN+rVV10 barriers and other energies differed by a mean 0.018 eV (under 2%), and by at most 0.05 eV but for two reaction energies (0.13 and 0.28 eV), whose searches probably found different products. The other 2 weren't compared.", "In a random 44 steps with a whole barrier, a harder search from another seed moved that by a mean 0.04 eV (3%), and lowered no highest saddle by over 0.05 eV, but in two it found only a barrier 0.3 or 0.5 eV (5 or 48%) higher. Of eight with a partial or stray path, it lowered one by 1.05 eV (75% of those barriers' mean). Of 11 with no barrier, it gave a saddle in one. ", "Energies are electronic ones, extrapolated to no smearing, with no zero-point, thermal or entropy terms and no spin–orbit coupling. They hold for this slab and coverage, and the slab's size wasn't varied for this case."], "doubts": ["In this step both of the molecule's halves form new bonds. A step in which one atom is taken and the rest escapes as a radical wasn't searched, and may be easier.", "The alloy is one random arrangement, with each layer half Ge and every dimer Si–Ge, whereas Ge gathers at a real face."], "reacting_bonds": {"mechanism_searched": "The reacting Si atom gains F, and the Ge atom from which it parts gains F.", "where_the_product's_search_began": "directly", "bonds_to_form": ["Si55–F81", "Ge54–F82"], "bonds_to_break": ["F81–F82", "Si55–Ge54"]}, "outcome": "No path for this step was found, so the barrier is unknown. The search ended thus: “The search with the potential found no path.” The product is the lowest that a separate search with the potential found, relaxed by DFT. One line along which DFT led the etchant did end with the step's bonds made and parted, though it gave no saddle that leads there. In r²SCAN+rVV10 its rough points rose by up to 0.21 eV, and its top lay at +0.10 eV from the reactants apart. So from that line's start the barrier is probably no higher than that rise.", "values": [{"quantity": "barrier", "definition": "No path was found.", "eV": null}, {"quantity": "reaction energy", "definition": "The energy of the surface after the step less that of the reactants apart. It's negative where the step releases energy.", "eV": {"r²SCAN+rVV10": -7.74, "HSE06-D3(BJ)": -7.46, "rev-vdW-DF2": -7.26, "RPBE": -6.58}, "agreement": "The slab's 3 methods with dispersion agree on the sign, and span 0.48 eV, or 6% of r²SCAN+rVV10's value. RPBE, without dispersion, has the same sign as r²SCAN+rVV10.", "zero_point_term_to_add_eV": {"r²SCAN+rVV10": 0.07}}], "states": {"about": "All of these are r²SCAN+rVV10's, unless a key names another method. An atom's number is its place in the cell, and a bonded neighbour is any atom within about 1.3 times the sum of the covalent radii, which at a saddle can be a mere contact. Energies count from the surface before the step, with any arriving gas far away. A slab's gap and edges are those of the whole thin slab at its k-points, surface states and underside included, so they aren't the material's own. Those points omit Γ, so they can overstate even the slab's gap, and serve only to compare states. Where a molecule has no bound empty level, its LUMO is a state of its box. The dipole is the whole cell's, and is positive where its positive end is on top. Bader's charges are left out where their basins were doubtful, and on a slab with covalent bonds between like atoms, where their signs can mislead. Hirshfeld's are on another scale, and are usually several times smaller. ", "in_order": [{"state": "the surface before the step", "is": "a minimum", "lengths_Å": {"Si55–Ge54": 2.47}, "bonded_neighbours_Å": {"Ge54": "F78 1.75, Si43 2.40, Si55 2.47, Ge46 2.44", "Si55": "F79 1.59, Si47 2.35, Si48 2.35, Ge54 2.47"}, "hirshfeld_charges_e": {"Ge54": 0.2, "Si55": 0.21}, "gap_eV": {"r²SCAN+rVV10": 1.41, "HSE06-D3(BJ)": 1.82}, "band_edges_from_the_vacuum_eV": {"r²SCAN+rVV10": {"highest_filled": -7.05, "lowest_empty": -5.64}, "HSE06-D3(BJ)": {"highest_filled": -7.38, "lowest_empty": -5.56}}, "dipole_e_Å": -1.4}, {"state": "the arriving gas", "is": "a molecule of F₂", "lengths_Å": {"F81–F82": 1.4}, "bonded_neighbours_Å": {"F81": "F82 1.40", "F82": "F81 1.40"}, "hirshfeld_charges_e": {"F81": 0.0, "F82": 0.0}, "homo_lumo_gap_eV": {"r²SCAN+rVV10": 4.66, "HSE06-D3(BJ)": 7.13}}, {"state": "the surface after the step", "is": "a minimum", "energy_eV": -7.74, "lengths_Å": {"Si55–F81": 1.59, "Ge54–F82": 1.72, "F81–F82": 2.65, "Si55–Ge54": 4.17}, "bonded_neighbours_Å": {"Ge54": "F82 1.72, F78 1.78, Si43 2.40, Ge46 2.43", "Si55": "F81 1.59, F79 1.59, Si47 2.34, Si48 2.34", "F81": "Si55 1.59", "F82": "Ge54 1.72"}, "hirshfeld_charges_e": {"Ge54": 0.35, "Si55": 0.34, "F81": -0.16, "F82": -0.21}, "gap_eV": {"r²SCAN+rVV10": 1.48, "HSE06-D3(BJ)": 1.91}, "band_edges_from_the_vacuum_eV": {"r²SCAN+rVV10": {"highest_filled": -7.05, "lowest_empty": -5.57}, "HSE06-D3(BJ)": {"highest_filled": -7.38, "lowest_empty": -5.48}}, "dipole_e_Å": -1.42}]}, "structures": {"about": "Positions in Å of the reacting groups and the atoms that hold them, with the vacuum along +z. The minima and saddles are r²SCAN+rVV10's. The slab is periodic in its plane, so two bonded atoms may be printed a cell apart.", "the surface before the step": "Si43 4.11 9.76 13.84; Ge46 1.30 6.95 13.96; Si47 -1.30 9.64 13.93; Si48 1.42 12.37 13.82; Ge54 2.26 8.89 15.09; Si55 0.49 10.62 15.09; F78 2.72 8.51 16.73; F79 0.14 11.05 16.59", "the surface after the step": "Si43 4.16 9.80 13.84; Ge46 1.26 6.90 13.96; Si47 -1.36 9.65 13.91; Si48 1.42 12.42 13.79; Ge54 2.94 8.20 15.14; Si55 -0.03 11.14 15.12; F78 4.20 6.96 15.33; F79 -0.99 12.15 15.89; F81 0.84 10.36 16.20; F82 2.69 8.56 16.81"}, "run_times": ["r²SCAN+rVV10 relaxation in VASP, with the learned potential PET-MAD choosing the steps, 2 runs (80 atoms): 588 to 667 s each on 16 vCPUs (AMD EPYC).", "r²SCAN+rVV10 single point in VASP, after a rough start in RPBE, 12 runs (80 to 82 atoms): 293 to 4,300 s each on 32 vCPUs (AMD EPYC, Intel Xeon).", "search for the step's paths with the learned potential PET-MAD and D3(BJ), 2 runs (82 atoms): 1,435 to 3,646 s each on 16 vCPUs (AMD EPYC).", "starts for a second search with the learned potential PET-MAD and D3(BJ), 2 runs (82 atoms): 245 to 250 s each on 8 vCPUs (AMD EPYC, Intel Xeon).", "searches for saddles and their ends with a learned potential, and not DFT, 2 runs (82 atoms): 180 to 217 s each on one shared H100.", "search for the lowest product with the learned potential PET-MAD and D3(BJ) (82 atoms): 406 s on 16 vCPUs (AMD EPYC).", "r²SCAN+rVV10 relaxation of a molecule in VASP, with the learned potential PET-MAD choosing the steps (2 atoms): 123 s on 8 vCPUs (AMD EPYC).", "r²SCAN+rVV10 single point of a molecule in VASP, after a rough start in RPBE (2 atoms): 95 s on 8 vCPUs (AMD EPYC).", "r²SCAN+rVV10 relaxation in VASP, with the learned potential PET-MAD choosing the steps, 7 runs (80 to 82 atoms): 333 to 1,897 s each on 32 vCPUs (AMD EPYC).", "rev-vdW-DF2 single point of a molecule in VASP, after a rough start in RPBE (2 atoms): 82 s on 8 vCPUs (AMD EPYC).", "RPBE single point of a molecule in VASP, after a rough start in RPBE (2 atoms): 48 s on 8 vCPUs (AMD EPYC).", "HSE06-D3(BJ) single point of a molecule in VASP, after a rough start in RPBE (2 atoms): 30 s on 8 vCPUs (AMD EPYC).", "rev-vdW-DF2 single point in VASP, after a rough start in RPBE, 6 runs (80 to 82 atoms): 216 to 2,237 s each on 16 vCPUs (AMD EPYC, Intel Xeon).", "RPBE single point in VASP, after a rough start in RPBE, 6 runs (80 to 82 atoms): 174 to 1,224 s each on 16 vCPUs (AMD EPYC, Intel Xeon).", "HSE06-D3(BJ) single point in VASP, after a rough start in RPBE, 6 runs (80 to 82 atoms): 872 to 1,684 s each on 32 vCPUs (AMD EPYC).", "r²SCAN+rVV10 force constants by finite differences in VASP, 6 runs (80 to 82 atoms): 3,140 to 5,747 s each on 32 vCPUs (AMD EPYC, Intel Xeon).", "r²SCAN+rVV10 force constants by finite differences in VASP (2 atoms): 323 s on 8 vCPUs (AMD EPYC).", "r²SCAN+rVV10 search for saddles and their ends in VASP, with the learned potential PET-MAD choosing the steps (82 atoms): 65,870 s on 32 vCPUs (AMD EPYC).", "search for open lines to the bond with the learned potential PET-MAD and D3(BJ) (82 atoms): 535 s on 16 vCPUs (AMD EPYC).", "r²SCAN+rVV10 search for a direct attack in VASP, with the learned potential PET-MAD choosing the steps (82 atoms): 15,809 s on 32 vCPUs (AMD EPYC).", "search for an intact product with the learned potential PET-MAD and D3(BJ) (82 atoms): 326 s on 16 vCPUs (AMD EPYC)."]}